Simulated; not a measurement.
{"series": "The resistance that guests add to the Σ9 (114)[1-10] symmetric tilt boundary of Cu (fcc)", "what_changes": "the guest", "about": "These values are gathered from the members' own records, and the series may have further members that aren't given here. A pair of members is compared in the methods that have both. The methods disagree on it if two put it in opposite orders, each by more than any stated margin, and it's otherwise too close to tell if one is within that margin. Signs are counted likewise. A percentage is null where the mean size is within the margin. Agreement between methods doesn't show that they're right.", "quantities": [{"quantity": "the added specific resistance at 0.92 guests per nm², in fΩ m²", "methods_and_checks": [{"for": ["Ag", "Al", "C", "Cl", "F", "H", "Mg", "N", "Ni", "O", "P", "Ru", "S", "Si", "Ta", "Ti", "Zn"], "about": "Landauer transmission from plane-wave DFT, in r²SCAN, PBEsol and LAK (the meta-GGA of Lebeda, Aschebrock and Kümmel), across one flat, ordered boundary that r²SCAN relaxed from potentials' proposals. The resistance leaves out the perfect crystals' ballistic one. We found no usable measurement of what a known amount of an impurity adds to a boundary's resistance. On elemental metals' clean boundaries this method missed its lab check, as in earlier studies, since real polycrystals resisted up to several times as much. The guests are an ordered array, relaxed from the lowest site that a dilute search found."}, {"for": ["Mn"], "about": "The resistance leaves out the perfect crystals' ballistic one. We found no usable measurement of what a known amount of an impurity adds to a boundary's resistance. On elemental metals' clean boundaries this method missed its lab check, as in earlier studies, since real polycrystals resisted up to several times as much. The guests are an ordered array, relaxed from the lowest site that a dilute search found."}], "members": [{"member": "Ag", "note": "The clean boundary has 0.118 fΩ m² in r²SCAN. Few or none of the search's random starts led straight to this form, so a lower one may well exist. In r²SCAN and PBEsol and LAK this cell or the clean one lacks the second, refined self-consistent run, so their difference is less sure.", "r²SCAN": 0.003, "PBEsol": 0.003, "LAK": 0.004}, {"member": "Al", "note": "The clean boundary has 0.118 fΩ m² in r²SCAN. Few or none of the search's random starts led straight to this form, so a lower one may well exist. In r²SCAN and PBEsol and LAK this cell or the clean one lacks the second, refined self-consistent run, so their difference is less sure.", "r²SCAN": 0.013, "PBEsol": 0.011, "LAK": 0.015}, {"member": "C", "note": "The clean boundary has 0.118 fΩ m² in r²SCAN. Few or none of the search's random starts led straight to this form, so a lower one may well exist. In r²SCAN and PBEsol and LAK this cell or the clean one lacks the second, refined self-consistent run, so their difference is less sure.", "r²SCAN": 0.111, "PBEsol": 0.11, "LAK": 0.114}, {"member": "Cl", "note": "The clean boundary has 0.118 fΩ m² in r²SCAN. Few or none of the search's random starts led straight to this form, so a lower one may well exist. In r²SCAN and PBEsol and LAK this cell or the clean one lacks the second, refined self-consistent run, so their difference is less sure. An atom moved by 0.2 Å in the last relaxation, so this form differs from the bicrystal's.", "r²SCAN": 0.13, "PBEsol": 0.129, "LAK": 0.131}, {"member": "F", "note": "The clean boundary has 0.118 fΩ m² in r²SCAN. Few or none of the search's random starts led straight to this form, so a lower one may well exist. In r²SCAN and PBEsol and LAK this cell or the clean one lacks the second, refined self-consistent run, so their difference is less sure.", "r²SCAN": 0.056, "PBEsol": 0.055, "LAK": 0.056}, {"member": "H", "note": "The clean boundary has 0.118 fΩ m² in r²SCAN. Few or none of the search's random starts led straight to this form, so a lower one may well exist. In r²SCAN and PBEsol and LAK this cell or the clean one lacks the second, refined self-consistent run, so their difference is less sure.", "r²SCAN": 0.017, "PBEsol": 0.015, "LAK": 0.019}, {"member": "Mg", "note": "The clean boundary has 0.118 fΩ m² in r²SCAN. Few or none of the search's random starts led straight to this form, so a lower one may well exist. In r²SCAN and PBEsol and LAK this cell or the clean one lacks the second, refined self-consistent run, so their difference is less sure.", "r²SCAN": 0.007, "PBEsol": 0.006, "LAK": 0.007}, {"member": "Mn", "r²SCAN": 0.025, "PBEsol": 0.039, "LDA": 0.044}, {"member": "N", "note": "The clean boundary has 0.118 fΩ m² in r²SCAN. Few or none of the search's random starts led straight to this form, so a lower one may well exist. In r²SCAN and PBEsol and LAK this cell or the clean one lacks the second, refined self-consistent run, so their difference is less sure.", "r²SCAN": 0.135, "PBEsol": 0.133, "LAK": 0.137}, {"member": "Ni", "note": "The clean boundary has 0.118 fΩ m² in r²SCAN. Few or none of the search's random starts led straight to this form, so a lower one may well exist. In r²SCAN the guest hardly binds to this boundary, if at all, so it wouldn't gather there. Its site lies 3.0 Å from the plane, inside a grain. In r²SCAN and PBEsol and LAK this cell or the clean one lacks the second, refined self-consistent run, so their difference is less sure.", "r²SCAN": 0.009, "PBEsol": 0.009, "LAK": 0.009}, {"member": "O", "note": "The clean boundary has 0.118 fΩ m² in r²SCAN. Few or none of the search's random starts led straight to this form, so a lower one may well exist. In r²SCAN and PBEsol and LAK this cell or the clean one lacks the second, refined self-consistent run, so their difference is less sure.", "r²SCAN": 0.102, "PBEsol": 0.101, "LAK": 0.103}, {"member": "P", "note": "The clean boundary has 0.118 fΩ m² in r²SCAN. Few or none of the search's random starts led straight to this form, so a lower one may well exist. In r²SCAN and PBEsol and LAK this cell or the clean one lacks the second, refined self-consistent run, so their difference is less sure.", "r²SCAN": 0.081, "PBEsol": 0.076, "LAK": 0.086}, {"member": "Ru", "note": "The clean boundary has 0.118 fΩ m² in r²SCAN. Few or none of the search's random starts led straight to this form, so a lower one may well exist. In r²SCAN and PBEsol and LAK this cell or the clean one lacks the second, refined self-consistent run, so their difference is less sure.", "r²SCAN": 0.13, "PBEsol": 0.131, "LAK": 0.129}, {"member": "S", "note": "The clean boundary has 0.118 fΩ m² in r²SCAN. Few or none of the search's random starts led straight to this form, so a lower one may well exist. In r²SCAN and PBEsol and LAK this cell or the clean one lacks the second, refined self-consistent run, so their difference is less sure.", "r²SCAN": 0.115, "PBEsol": 0.111, "LAK": 0.117}, {"member": "Si", "note": "The clean boundary has 0.118 fΩ m² in r²SCAN. Few or none of the search's random starts led straight to this form, so a lower one may well exist. In r²SCAN and PBEsol and LAK this cell or the clean one lacks the second, refined self-consistent run, so their difference is less sure.", "r²SCAN": 0.041, "PBEsol": 0.037, "LAK": 0.045}, {"member": "Ta", "note": "The clean boundary has 0.118 fΩ m² in r²SCAN. Few or none of the search's random starts led straight to this form, so a lower one may well exist. In r²SCAN and PBEsol and LAK this cell or the clean one lacks the second, refined self-consistent run, so their difference is less sure.", "r²SCAN": 0.205, "PBEsol": 0.205, "LAK": 0.202}, {"member": "Ti", "note": "The clean boundary has 0.118 fΩ m² in r²SCAN. Few or none of the search's random starts led straight to this form, so a lower one may well exist. In r²SCAN and PBEsol and LAK this cell or the clean one lacks the second, refined self-consistent run, so their difference is less sure.", "r²SCAN": 0.148, "PBEsol": 0.15, "LAK": 0.148}, {"member": "Zn", "note": "The clean boundary has 0.118 fΩ m² in r²SCAN. Few or none of the search's random starts led straight to this form, so a lower one may well exist. In r²SCAN and PBEsol and LAK this cell or the clean one lacks the second, refined self-consistent run, so their difference is less sure.", "r²SCAN": 0.0, "PBEsol": -0.001, "LAK": 0.0}], "agreement": {"margin": 0.0035, "PBEsol against r²SCAN": {"on_each_member's_sign": {"agree": 16, "disagree": 0, "too_close_to_tell": 2}, "on_each_pair's_order": {"agree": 145, "disagree": 0, "too_close_to_tell": 8}, "mean_difference": -0.000444, "mean_absolute_difference_as_percent_of_the_mean_size": 3.2, "mean_absolute_difference_in_changes_between_members_as_percent_of_their_mean_size": 4.8}, "LAK against r²SCAN": {"on_each_member's_sign": {"agree": 15, "disagree": 0, "too_close_to_tell": 2}, "on_each_pair's_order": {"agree": 131, "disagree": 0, "too_close_to_tell": 5}, "mean_difference": 0.00112, "mean_absolute_difference_as_percent_of_the_mean_size": 2.1, "mean_absolute_difference_in_changes_between_members_as_percent_of_their_mean_size": 2.9}}}, {"quantity": "the added specific resistance at 3.69 guests per nm², in fΩ m²", "methods_and_checks": [{"for": ["Ag", "Al", "C", "Cl", "F", "H", "Mg", "N", "Ni", "O", "P", "Ru", "S", "Si", "Ta", "Ti", "Zn"], "about": "Landauer transmission from plane-wave DFT, in r²SCAN, PBEsol and LAK (the meta-GGA of Lebeda, Aschebrock and Kümmel), across one flat, ordered boundary that r²SCAN relaxed from potentials' proposals. The resistance leaves out the perfect crystals' ballistic one. We found no usable measurement of what a known amount of an impurity adds to a boundary's resistance. On elemental metals' clean boundaries this method missed its lab check, as in earlier studies, since real polycrystals resisted up to several times as much. The guests are an ordered array, relaxed from the lowest site that a dilute search found."}, {"for": ["Co", "Mn"], "about": "The resistance leaves out the perfect crystals' ballistic one. We found no usable measurement of what a known amount of an impurity adds to a boundary's resistance. On elemental metals' clean boundaries this method missed its lab check, as in earlier studies, since real polycrystals resisted up to several times as much. The guests are an ordered array, relaxed from the lowest site that a dilute search found."}], "members": [{"member": "Ag", "note": "The clean boundary has 0.118 fΩ m² in r²SCAN. Few or none of the search's random starts led straight to this form, so a lower one may well exist. In r²SCAN and PBEsol and LAK this cell or the clean one lacks the second, refined self-consistent run, so their difference is less sure.", "r²SCAN": 0.016, "PBEsol": 0.015, "LAK": 0.017}, {"member": "Al", "note": "The clean boundary has 0.118 fΩ m² in r²SCAN. Few or none of the search's random starts led straight to this form, so a lower one may well exist. In r²SCAN and PBEsol and LAK this cell or the clean one lacks the second, refined self-consistent run, so their difference is less sure.", "r²SCAN": 0.074, "PBEsol": 0.065, "LAK": 0.085}, {"member": "C", "note": "The clean boundary has 0.118 fΩ m² in r²SCAN. Few or none of the search's random starts led straight to this form, so a lower one may well exist. From its start at the searched site the grains slid by 0.8 Å, and neighbours' distances changed by up to 0.9 Å. So the boundary has changed its form, and the added resistance includes that. In r²SCAN and PBEsol and LAK this cell or the clean one lacks the second, refined self-consistent run, so their difference is less sure.", "r²SCAN": 0.285, "PBEsol": 0.282, "LAK": 0.293}, {"member": "Cl", "note": "The clean boundary has 0.118 fΩ m² in r²SCAN. Few or none of the search's random starts led straight to this form, so a lower one may well exist. From its start at the searched site the grains slid by 0.3 Å, and neighbours' distances changed by up to 1.0 Å. So the boundary has changed its form, and the added resistance includes that. In r²SCAN and PBEsol and LAK this cell or the clean one lacks the second, refined self-consistent run, so their difference is less sure. An atom moved by 1.3 Å in the last relaxation, so this form differs from the bicrystal's.", "r²SCAN": 0.331, "PBEsol": 0.312, "LAK": 0.34}, {"member": "Co", "r²SCAN": 0.07, "PBEsol": 0.187, "LDA": 0.178}, {"member": "F", "note": "The clean boundary has 0.118 fΩ m² in r²SCAN. Few or none of the search's random starts led straight to this form, so a lower one may well exist. From its start at the searched site the grains slid by 0.1 Å, and neighbours' distances changed by up to 1.2 Å. So the boundary has changed its form, and the added resistance includes that. In r²SCAN and PBEsol and LAK this cell or the clean one lacks the second, refined self-consistent run, so their difference is less sure.", "r²SCAN": 0.283, "PBEsol": 0.271, "LAK": 0.286}, {"member": "H", "note": "The clean boundary has 0.118 fΩ m² in r²SCAN. Few or none of the search's random starts led straight to this form, so a lower one may well exist. In r²SCAN and PBEsol and LAK this cell or the clean one lacks the second, refined self-consistent run, so their difference is less sure.", "r²SCAN": 0.101, "PBEsol": 0.09, "LAK": 0.11}, {"member": "Mg", "note": "The clean boundary has 0.118 fΩ m² in r²SCAN. Few or none of the search's random starts led straight to this form, so a lower one may well exist. In r²SCAN and PBEsol and LAK this cell or the clean one lacks the second, refined self-consistent run, so their difference is less sure.", "r²SCAN": 0.018, "PBEsol": 0.014, "LAK": 0.019}, {"member": "Mn", "r²SCAN": 0.088, "PBEsol": 0.119, "LDA": 0.129}, {"member": "N", "note": "The clean boundary has 0.118 fΩ m² in r²SCAN. Few or none of the search's random starts led straight to this form, so a lower one may well exist. In r²SCAN and PBEsol and LAK this cell or the clean one lacks the second, refined self-consistent run, so their difference is less sure.", "r²SCAN": 0.312, "PBEsol": 0.31, "LAK": 0.313}, {"member": "Ni", "note": "The clean boundary has 0.118 fΩ m² in r²SCAN. Few or none of the search's random starts led straight to this form, so a lower one may well exist. In r²SCAN the guest hardly binds to this boundary, if at all, so it wouldn't gather there. Its site lies 3.0 Å from the plane, inside a grain. In r²SCAN and PBEsol and LAK this cell or the clean one lacks the second, refined self-consistent run, so their difference is less sure.", "r²SCAN": 0.041, "PBEsol": 0.041, "LAK": 0.041}, {"member": "O", "note": "The clean boundary has 0.118 fΩ m² in r²SCAN. Few or none of the search's random starts led straight to this form, so a lower one may well exist. In r²SCAN and PBEsol and LAK this cell or the clean one lacks the second, refined self-consistent run, so their difference is less sure.", "r²SCAN": 0.304, "PBEsol": 0.3, "LAK": 0.305}, {"member": "P", "note": "The clean boundary has 0.118 fΩ m² in r²SCAN. Few or none of the search's random starts led straight to this form, so a lower one may well exist. In r²SCAN and PBEsol and LAK this cell or the clean one lacks the second, refined self-consistent run, so their difference is less sure.", "r²SCAN": 0.266, "PBEsol": 0.248, "LAK": 0.287}, {"member": "Ru", "note": "The clean boundary has 0.118 fΩ m² in r²SCAN. Few or none of the search's random starts led straight to this form, so a lower one may well exist. In r²SCAN and PBEsol and LAK this cell or the clean one lacks the second, refined self-consistent run, so their difference is less sure.", "r²SCAN": 0.27, "PBEsol": 0.268, "LAK": 0.271}, {"member": "S", "note": "The clean boundary has 0.118 fΩ m² in r²SCAN. Few or none of the search's random starts led straight to this form, so a lower one may well exist. In r²SCAN and PBEsol and LAK this cell or the clean one lacks the second, refined self-consistent run, so their difference is less sure.", "r²SCAN": 0.342, "PBEsol": 0.325, "LAK": 0.36}, {"member": "Si", "note": "The clean boundary has 0.118 fΩ m² in r²SCAN. Few or none of the search's random starts led straight to this form, so a lower one may well exist. In r²SCAN and PBEsol and LAK this cell or the clean one lacks the second, refined self-consistent run, so their difference is less sure.", "r²SCAN": 0.17, "PBEsol": 0.154, "LAK": 0.185}, {"member": "Ta", "note": "The clean boundary has 0.118 fΩ m² in r²SCAN. Few or none of the search's random starts led straight to this form, so a lower one may well exist. In r²SCAN and PBEsol and LAK this cell or the clean one lacks the second, refined self-consistent run, so their difference is less sure.", "r²SCAN": 0.392, "PBEsol": 0.396, "LAK": 0.383}, {"member": "Ti", "note": "The clean boundary has 0.118 fΩ m² in r²SCAN. Few or none of the search's random starts led straight to this form, so a lower one may well exist. In r²SCAN and PBEsol and LAK this cell or the clean one lacks the second, refined self-consistent run, so their difference is less sure.", "r²SCAN": 0.285, "PBEsol": 0.294, "LAK": 0.282}, {"member": "Zn", "note": "The clean boundary has 0.118 fΩ m² in r²SCAN. Few or none of the search's random starts led straight to this form, so a lower one may well exist. In r²SCAN and PBEsol and LAK this cell or the clean one lacks the second, refined self-consistent run, so their difference is less sure.", "r²SCAN": 0.014, "PBEsol": 0.012, "LAK": 0.017}], "agreement": {"margin": 0.0035, "PBEsol against r²SCAN": {"on_each_member's_sign": {"agree": 19, "disagree": 0}, "on_each_pair's_order": {"agree": 158, "disagree": 5, "too_close_to_tell": 8}, "mean_difference": 0.00216, "mean_absolute_difference_as_percent_of_the_mean_size": 7.7, "mean_absolute_difference_in_changes_between_members_as_percent_of_their_mean_size": 15.9}, "LAK against r²SCAN": {"on_each_member's_sign": {"agree": 17, "disagree": 0}, "on_each_pair's_order": {"agree": 127, "disagree": 2, "too_close_to_tell": 7}, "mean_difference": 0.00529, "mean_absolute_difference_as_percent_of_the_mean_size": 3.3, "mean_absolute_difference_in_changes_between_members_as_percent_of_their_mean_size": 5.8}, "LDA against r²SCAN": {"on_each_member's_sign": {"agree": 2, "disagree": 0}, "on_each_pair's_order": {"agree": 0, "disagree": 1}, "mean_difference": 0.0745, "mean_absolute_difference_as_percent_of_the_mean_size": 94.3, "mean_absolute_difference_in_changes_between_members_as_percent_of_their_mean_size": 372.2}}}]}